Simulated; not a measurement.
{"formula": "CoMn(PO4)2", "space_group": "P2_1/m", "property": "magnetic ground state among collinear orders", "method": {"name": "r²SCAN+U (U = 2.3 eV on Co and 1.7 eV on Mn)", "program": "dft", "known_error": "On oxides and halides with a U in our tests, it told rightly whether a magnet has a net moment or is an antiferromagnet in 158 of 184, missed measured ordered moments by 0.3 μB on average, and gave an order to 10 of 11 that really have none. Its competing phases and elements may have used any of our builds. Put on one zero, their energies agreed within 0.13 meV per atom in nine of ten, but about one magnetic run in fifty ended in another state."}, "notes": ["The moments are spins alone, and a site's is that within a sphere whose radius is about 0.4 of its atom's shortest bond.", "A label such as O2 counts that element's sites, in the structure's order.", "In our tests on oxides, the gap in r²SCAN with a U missed measured ones by 0.5 eV on average, and was about as often too wide as too narrow."], "caution": "Some of these results are doubtful; see the notes after them.", "values": {"magnetic_order": "antiferromagnetic", "kind_of_order_is_decided_in_this_method": false, "net_moment_μB_per_formula_unit": 0.0, "site_moments_μB": {"Co": [3.02, -3.02], "Mn": [3.27, -3.27], "O2": [0.09, -0.09], "O4": [0.05, -0.05], "O5": [0.1, -0.1], "O6": [0.06, -0.06]}, "list_of_orders": [{"order": "the ground state's order (spins opposed in all of the Co–Mn pairs at 3.76 Å, all at 3.91 Å, all at 5.08 Å and none at 5.16 Å)", "energy_meV_per_magnetic_atom": -41}, {"order": "spins opposed in all of the Co–Mn pairs at 3.76 Å, all at 3.91 Å, none at 5.08 Å and none at 5.16 Å", "energy_meV_per_magnetic_atom": -39}, {"order": "Co opposed to Mn (spins opposed in all of the Co–Mn pairs at 3.76 Å, all at 3.91 Å, all at 5.08 Å and all at 5.16 Å)", "energy_meV_per_magnetic_atom": -39}, {"order": "spins opposed in all of the Co–Mn pairs at 3.76 Å, all at 3.91 Å, none at 5.08 Å and all at 5.16 Å", "energy_meV_per_magnetic_atom": -37}, {"order": "parallel spins", "energy_meV_per_magnetic_atom": 0}]}, "structure": {"cell": {"a": 4.738, "b": 5.809, "c": 9.732, "beta": 91.42}, "sites": [["Co", "2e", 0.0687, 0.25, 0.2803], ["Mn", "2e", 0.4264, 0.25, 0.7823], ["P", "2e", 0.6034, 0.25, 0.0934], ["P", "2e", 0.8944, 0.25, 0.5942], ["O", "2e", 0.2147, 0.25, 0.6192], ["O", "2e", 0.2889, 0.25, 0.1142], ["O", "2e", 0.6628, 0.25, 0.9395], ["O", "2e", 0.8309, 0.25, 0.4414], ["O", "4f", 0.247, 0.5421, 0.3319], ["O", "4f", 0.2411, 0.5456, 0.8334]], "relaxed_in": "r²SCAN+U (U = 2.3 eV on Co and 1.7 eV on Mn)", "starting_structure": "a calculated one from the Materials Project"}, "ground_state": {"method": "r²SCAN+U", "program": "dft", "energy_above_hull_meV_per_atom": 33}, "notes_on_the_results": {"notes": ["By their coarse meshes of k-points, the list's energies can be several meV off.", "Spins are opposed in all of the Co–Mn pairs at 3.77 Å and in all at 3.82 Å.", "This is the lowest state found from 26 collinear starts. The list's distances and energies, per Co or Mn atom, are from rougher runs with fewer k-points, on the structure relaxed from parallel spins. With the two compared states relaxed and with the full k-points, this state lies 66 meV per Co or Mn atom below parallel spins. The list leaves out further states, from −32 up.", "The electrons with a U may settle in several states, and this is the lowest that a search found in this cell."]}}